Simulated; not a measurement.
{"material": "amorphous SiO₂/largely crystalline HfO₂ with an oxide layer of 75% Ba and 25% Po", "family": "dipole layers between amorphous silica and largely crystalline hafnia", "design": {"dopant": "Ba", "codopant": "Po", "share": 25}, "added_cations_1e14_per_cm2": {"Ba": 5.44, "Po": 1.81}, "method": "Learned potentials made this structure. NEP89 quenched the two films, and PET-MAD relaxed them, and then, with every mass set to 25 u, melted the middle of the stack at 5000 K, held it at 3200 K for 4.5 ps, cooled it to 1400 K in 9 ps and then to 100 K, and relaxed it. r²SCAN at 500 eV (PAW, Γ point, dipole correction) then relaxed it for up to 12 steps, towards 0.12 eV/Å. Atoms tagged 0 stayed where the potentials put them, and those tagged 2 moved as one body. The undoped stacks' and crystalline oxides' values were calculated beforehand in the DFT code, with the same PAW files. A threshold shift is the vacuum step of a blank, which is the same stack with a layer of HfO₂, less this stack's.", "check_against_measurements": "This method missed its check: for six elements, differences between mean shifts were 0.32 V off, where 0.25 was allowed and predicting no change gives 0.44. That supports a large change's direction, and not its size. The other quantities are unchecked. No measured shift was compared for Ba. No measured shift was compared for Po.", "limits": "There is no silicon channel, gate metal or fixed charge, and the layer was put at the interface by hand. The potentials have no explicit long-range electrostatics. PET-MAD's energies favour large dipoles more than r²SCAN's do, so it probably exaggerates differences between layers. The slab's free faces can set its gap. The melt's height is fixed by an assumed volume for each oxide, which the added thickness mostly repeats.", "note": "This is one small glass. Its step scatters from glass to glass by 0.6 to 1.2 V, depending on the layer, so only the mean of many is a prediction. A state's shares are as the DFT code divides it among the atoms, and another division would give other shares.", "zero_of_the_shifts": "The blank only adds HfO₂ to HfO₂, which should shift nothing, yet its vacuum step lies 0.26 ± 0.05 V from that of the stack with no layer, for an unknown cause. So the zero of these shifts is unsure by about that much, and those from the blank were mostly more negative than the measured ones.", "threshold_shift_of_all_cells_V": {"mean": -1.208, "standard_error": 0.083, "cells": 128, "mean_from_the_stack_with_no_layer": -0.944}, "r2SCAN": {"vacuum_step_hafnia_less_silica_eV": 0.144, "slab_gap_eV": 2.445, "highest_filled_state_shares": {"O": 0.95, "Si": 0.0, "Hf": 0.04, "Ba": 0.01, "Po": 0.0}, "lowest_empty_state_shares": {"O": 0.48, "Si": 0.03, "Hf": 0.02, "Ba": 0.03, "Po": 0.44}, "threshold_shift_V": -1.246, "largest_force_left_eV_per_angstrom": 0.139, "dopants": {"Ba": {"effective_coordination_number": 5.09, "oxygen_bond_angstrom": 2.67, "share_of_its_oxygens_on_Si": 0.46, "share_of_its_oxygens_on_Hf": 0.62}, "Po": {"effective_coordination_number": 3.46, "oxygen_bond_angstrom": 2.071, "share_of_its_oxygens_on_Si": 0.62, "share_of_its_oxygens_on_Hf": 0.25}}, "Si_O_Si_bridges": 42, "oxygens_on_one_Si": 12, "O_O_bonds": 0}, "structure_from_the_learned_potentials": {"cell_angstrom": [10.5, 10.5, 29.0], "elements": "O Si O Si O O Si Si O Si O Si O O O O Si O O O O Si Si O O O Si O O O O O Si O O O O Si O O O O Si O O Si Si Si O O O Si O O Si O O O O O O Si Si O O O O O Si Si Si Si O O O O O Hf O Hf O Hf O O O O Hf O O O Hf O O O Hf Hf O O O O O Hf O O O Hf O O O O O Hf Hf Hf Hf Hf Hf O O Hf O O O O Hf Hf O Hf O O Hf O Hf O O O O Hf Hf Hf O O O O Ba O O O Ba Ba O Po Ba Ba O O O O Po Ba O O", "tags": "110001111000001110101000011001101010100010010100000011001001111111111100121211121111221212211211111221221222122112122122212212122222111122121211111111111111111111", "positions_angstrom": [[5.574, 9.574, 11.976], [7.373, 2.671, 10.924], [5.775, 4.204, 5.284], [0.482, 7.724, 5.927], [7.397, 4.171, 7.294], [2.881, 3.475, 9.647], [6.945, 10.125, 11.211], [2.693, 8.319, 12.195], [6.3, 3.343, 11.979], [7.151, 4.893, 5.847], [1.87, 5.605, 8.163], [2.647, 4.184, 8.173], [4.549, 8.046, 6.185], [10.038, 4.964, 7.159], [6.888, 2.574, 9.384], [7.357, 5.264, 9.866], [6.516, 6.598, 9.534], [0.224, 9.252, 5.383], [7.764, 7.629, 9.309], [6.677, 8.81, 7.298], [7.416, 1.142, 11.528], [1.114, 0.074, 5.836], [10.056, 5.0, 5.528], [2.691, 8.866, 8.088], [0.391, 0.531, 7.204], [5.582, 1.517, 13.842], [5.006, 2.598, 12.737], [0.072, 7.45, 7.503], [1.223, 1.496, 5.054], [10.096, 5.628, 9.634], [1.477, 1.773, 10.99], [8.544, 4.627, 5.023], [2.586, 9.683, 9.468], [0.797, 4.043, 5.047], [4.086, 1.994, 11.503], [3.434, 2.932, 5.338], [6.724, 10.061, 9.609], [5.918, 7.465, 6.816], [4.088, 4.281, 7.438], [10.306, 6.548, 5.045], [4.014, 7.445, 12.692], [8.363, 1.619, 7.389], [0.286, 5.98, 8.183], [8.761, 3.56, 11.022], [2.669, 10.062, 5.889], [0.038, 3.74, 15.783], [9.507, 0.617, 8.011], [7.537, 9.067, 8.644], [5.611, 6.534, 8.108], [2.092, 7.518, 5.875], [8.942, 9.605, 8.116], [4.738, 3.371, 6.241], [10.22, 0.037, 11.971], [9.78, 1.216, 9.516], [7.131, 2.637, 7.778], [1.788, 3.089, 7.301], [0.382, 3.867, 14.224], [5.706, 2.26, 7.012], [6.842, 6.506, 5.879], [6.305, 7.741, 13.746], [3.249, 0.694, 9.362], [0.323, 0.632, 10.63], [5.54, 7.915, 12.313], [5.797, 7.08, 10.914], [4.162, 3.685, 13.54], [3.174, 8.847, 10.706], [7.934, 9.029, 11.801], [1.02, 9.897, 9.814], [2.973, 1.967, 10.335], [8.82, 5.169, 10.61], [1.808, 2.898, 5.663], [3.081, 8.616, 6.523], [2.162, 10.01, 16.334], [2.006, 9.18, 23.973], [8.088, 2.712, 18.356], [5.507, 9.178, 23.969], [5.478, 8.225, 20.101], [0.344, 7.179, 19.781], [0.252, 5.743, 18.359], [3.757, 2.781, 23.535], [9.321, 4.76, 16.322], [3.809, 1.799, 19.794], [7.152, 0.353, 18.252], [2.084, 2.882, 20.139], [3.76, 4.25, 22.144], [7.259, 4.249, 22.153], [5.299, 4.492, 18.362], [2.015, 6.737, 23.917], [2.015, 5.653, 20.301], [0.256, 4.253, 22.156], [7.256, 2.776, 23.54], [8.98, 7.916, 19.692], [8.37, 10.379, 15.776], [9.006, 6.736, 23.924], [3.73, 7.064, 19.818], [0.414, 1.597, 19.91], [3.633, 5.719, 18.249], [5.446, 5.662, 20.236], [9.803, 2.251, 15.989], [2.01, 3.929, 23.965], [7.261, 1.524, 21.953], [5.526, 9.52, 18.523], [3.765, 6.778, 21.959], [0.249, 1.527, 21.958], [2.032, 0.357, 20.169], [5.509, 5.368, 22.441], [0.254, 9.499, 22.159], [7.26, 6.777, 21.962], [1.426, 3.815, 16.658], [3.755, 9.498, 22.152], [9.005, 3.928, 23.973], [9.044, 4.573, 18.482], [1.895, 4.334, 18.658], [3.758, 8.03, 23.546], [2.045, 9.65, 18.297], [0.256, 8.032, 23.552], [9.007, 5.369, 22.449], [9.021, 0.837, 20.321], [5.508, 1.485, 23.905], [7.257, 8.029, 23.549], [3.756, 1.524, 21.953], [0.626, 8.289, 18.008], [7.259, 9.496, 22.155], [5.508, 6.734, 23.918], [8.913, 1.104, 17.35], [0.255, 2.781, 23.543], [7.216, 5.506, 18.263], [5.508, 0.112, 22.436], [0.259, 6.779, 21.967], [9.005, 9.18, 23.977], [2.005, 0.116, 22.442], [5.504, 3.926, 23.966], [7.186, 7.005, 19.738], [2.077, 8.231, 20.06], [3.906, 0.511, 18.273], [8.892, 5.396, 20.317], [2.005, 1.489, 23.91], [9.005, 0.116, 22.443], [7.147, 1.59, 19.862], [2.01, 5.369, 22.443], [3.778, 8.43, 18.121], [9.003, 1.486, 23.916], [5.518, 0.367, 20.296], [5.621, 2.93, 19.721], [3.791, 2.067, 15.991], [3.619, 3.196, 18.253], [2.43, 9.411, 13.314], [0.03, 3.248, 18.882], [6.988, 4.746, 14.64], [0.533, 0.227, 14.44], [6.829, 8.106, 17.968], [6.711, 10.094, 14.456], [1.887, 4.632, 12.524], [9.121, 7.742, 16.694], [0.136, 0.516, 18.16], [8.972, 6.059, 11.948], [5.623, 4.018, 16.48], [5.406, 9.905, 15.921], [9.857, 8.128, 12.019], [3.495, 8.066, 15.508], [9.754, 8.327, 13.968], [1.51, 7.206, 12.098]]}, "structure_after_r2SCAN": {"cell_angstrom": [10.5, 10.5, 29.0], "elements": "O Si O Si O O Si Si O Si O Si O O O O Si O O O O Si Si O O O Si O O O O O Si O O O O Si O O O O Si O O Si Si Si O O O Si O O Si O O O O O O Si Si O O O O O Si Si Si Si O O O O O Hf O Hf O Hf O O O O Hf O O O Hf O O O Hf Hf O O O O O Hf O O O Hf O O O O O Hf Hf Hf Hf Hf Hf O O Hf O O O O Hf Hf O Hf O O Hf O Hf O O O O Hf Hf Hf O O O O Ba O O O Ba Ba O Po Ba Ba O O O O Po Ba O O", "tags": "110001111000001110101000011001101010100010010100000011001001111111111100121211121111221212211211111221221222122112122122212212122222111122121211111111111111111111", "positions_angstrom": [[5.557, 9.658, 11.925], [7.352, 2.754, 10.905], [5.775, 4.204, 5.284], [0.482, 7.724, 5.927], [7.397, 4.171, 7.294], [2.869, 3.522, 9.65], [6.924, 10.207, 11.183], [2.649, 8.547, 12.09], [6.24, 3.499, 11.852], [7.151, 4.893, 5.847], [1.87, 5.605, 8.163], [2.647, 4.184, 8.173], [4.549, 8.046, 6.185], [10.038, 4.964, 7.159], [6.888, 2.602, 9.367], [7.328, 5.306, 9.887], [6.47, 6.627, 9.552], [0.224, 9.252, 5.383], [7.733, 7.644, 9.331], [6.677, 8.81, 7.298], [7.359, 1.238, 11.536], [1.114, 0.074, 5.836], [10.056, 5.0, 5.528], [2.691, 8.866, 8.088], [0.391, 0.531, 7.204], [5.492, 1.834, 13.766], [4.911, 2.777, 12.539], [0.072, 7.45, 7.503], [1.223, 1.496, 5.054], [10.099, 5.64, 9.63], [1.506, 1.79, 10.962], [8.544, 4.627, 5.023], [2.591, 9.766, 9.402], [0.797, 4.043, 5.047], [4.191, 1.926, 11.326], [3.434, 2.932, 5.338], [6.752, 10.125, 9.568], [5.918, 7.465, 6.816], [4.088, 4.281, 7.438], [10.306, 6.548, 5.045], [3.928, 7.705, 12.718], [8.363, 1.619, 7.389], [0.286, 5.98, 8.183], [8.748, 3.621, 11.012], [2.669, 10.062, 5.889], [-0.206, 4.268, 15.376], [9.507, 0.617, 8.011], [7.537, 9.067, 8.644], [5.611, 6.534, 8.108], [2.092, 7.518, 5.875], [8.942, 9.605, 8.116], [4.738, 3.371, 6.241], [10.127, 0.105, 11.853], [9.812, 1.284, 9.466], [7.131, 2.637, 7.778], [1.788, 3.089, 7.301], [0.147, 4.197, 13.812], [5.706, 2.26, 7.012], [6.842, 6.506, 5.879], [6.349, 7.676, 13.575], [3.182, 0.788, 9.197], [0.341, 0.681, 10.574], [5.483, 8.0, 12.28], [5.66, 7.135, 10.86], [3.888, 3.826, 13.13], [3.262, 9.004, 10.628], [7.935, 9.123, 11.728], [1.026, 9.928, 9.781], [2.984, 1.989, 10.272], [8.8, 5.237, 10.62], [1.808, 2.898, 5.663], [3.081, 8.616, 6.523], [1.974, 10.689, 15.959], [1.716, 9.928, 23.524], [7.766, 3.433, 17.909], [5.216, 9.926, 23.52], [5.218, 8.949, 19.685], [0.105, 7.888, 19.325], [-0.056, 6.427, 17.906], [3.466, 3.529, 23.086], [9.11, 5.337, 15.858], [3.522, 2.548, 19.383], [6.811, 1.107, 17.809], [1.786, 3.645, 19.717], [3.469, 4.998, 21.695], [6.968, 4.997, 21.704], [4.999, 5.218, 17.885], [1.724, 7.485, 23.468], [1.729, 6.397, 19.83], [-0.035, 5.001, 21.707], [6.965, 3.524, 23.09], [8.738, 8.597, 19.223], [8.121, 10.994, 15.491], [8.715, 7.484, 23.475], [3.462, 7.795, 19.39], [0.174, 2.341, 19.495], [3.333, 6.471, 17.748], [5.153, 6.397, 19.759], [9.545, 2.811, 15.684], [1.719, 4.677, 23.516], [6.97, 2.272, 21.504], [5.243, 10.234, 18.092], [3.474, 7.526, 21.51], [-0.042, 2.275, 21.509], [1.781, 1.113, 19.784], [5.218, 6.116, 21.992], [-0.037, 10.247, 21.71], [6.969, 7.525, 21.513], [1.194, 4.484, 16.2], [3.464, 10.246, 21.703], [8.714, 4.676, 23.524], [8.74, 5.25, 18.047], [1.6, 5.05, 18.208], [3.467, 8.778, 23.097], [1.767, 10.391, 17.937], [-0.034, 8.78, 23.104], [8.716, 6.117, 22.0], [8.733, 1.621, 19.738], [5.217, 2.233, 23.456], [6.966, 8.777, 23.1], [3.465, 2.272, 21.504], [0.474, 8.911, 17.501], [6.968, 10.244, 21.706], [5.217, 7.482, 23.47], [8.669, 1.75, 17.114], [-0.036, 3.529, 23.094], [6.949, 6.23, 17.757], [5.217, 0.86, 21.987], [-0.032, 7.527, 21.518], [8.714, 9.928, 23.528], [1.714, 0.864, 21.993], [5.213, 4.674, 23.517], [6.905, 7.721, 19.288], [1.786, 8.989, 19.664], [3.592, 1.238, 17.888], [8.569, 6.063, 19.866], [1.714, 2.237, 23.461], [8.714, 0.864, 21.994], [6.813, 2.349, 19.429], [1.719, 6.117, 21.994], [3.498, 9.142, 17.772], [8.712, 2.234, 23.467], [5.22, 1.118, 19.862], [5.325, 3.688, 19.273], [3.473, 2.668, 15.663], [3.322, 3.935, 17.844], [2.22, 9.696, 13.081], [-0.26, 3.912, 18.377], [6.94, 5.201, 14.308], [0.303, 0.737, 14.264], [6.582, 8.833, 17.561], [6.415, 10.53, 14.424], [1.701, 4.874, 12.14], [8.855, 8.237, 16.315], [-0.022, 1.165, 17.786], [8.967, 6.175, 11.904], [5.299, 4.646, 16.048], [5.041, 10.399, 15.784], [9.853, 8.292, 11.971], [2.927, 8.373, 15.442], [9.839, 8.512, 13.892], [1.48, 7.431, 11.882]]}, "run_times": ["melt and quench of 2 cells with the learned potential PET-MAD, 64 runs (162 atoms): 1,970 to 12,846 s each on 4 vCPUs (AMD EPYC, Intel Xeon).", "r²SCAN relaxation, 128 runs (162 atoms): 371 to 2,532 s each on 16 vCPUs (AMD EPYC, Intel Xeon).", "HSE06 single point, 4 runs (162 atoms): 584 to 1,464 s each on 16 vCPUs (AMD EPYC, Intel Xeon)."]}